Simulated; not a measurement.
{"title": "Diffusion of Cd through TiC, by Ti vacancies", "series": ["Cd in conducting carbides, on a metal's site", "Guests in TiC, on the Ti site"], "method": "Plane-wave PAW DFT in our DFT code, in a neutral periodic cell of the ideal crystal, of fixed size, at 0 K, with no zero-point energy or spin–orbit coupling. The learned potentials PET-MAD-S 1.6 and PET-OMat-S 1.0 proposed starting structures, and give none of the values. r²SCAN relaxed them with quicker settings: a 2×2×2 k-mesh, a smearing of 0.2 eV, coarser grids, larger cores for a host's late metals, and plane waves that fade out around 390 eV. r²SCAN's energies are single points at those structures, on a 6×6×6 mesh (interpolated from a coarser one) with that cutoff at 390 eV and a search for lower electronic and magnetic states, and are extrapolated from a smearing of 0.1 eV to none. PBEsol, RPBE and optB86b-vdW gave single points on the coarse mesh, with spin only where r²SCAN has moments and with those structures stretched to each one's own lattice, and take r²SCAN's correction for the mesh.", "search": "As the barrier was high, each potential led a search of its own. In the one that is kept, the potential found 84 forms and tried 228 paths between them. Over both, r²SCAN made 111 relaxations, screened the saddles that could matter by single points, and made 107 climbing-image elastic bands, from bent starts. No saddle's vibrations were calculated. The search allows one vacancy, within 5.6 Å of the guest, and at most one host atom on a wrong site, so it leaves out clusters of vacancies. This is diffusion through the perfect lattice, while in a real film grain boundaries are often much faster.", "definitions": "The migration barrier is the highest saddle of the lowest path found on which the guest can travel without end, over the defect's lowest form. The pair has to travel as a whole, so the vacancy must also get round the guest, or leave it and come back. A binding energy is positive where the two attract. The activation energies are the highest saddle over the lone guest on its site, with and without the cost of making the vacancy, and hold at low temperature while few guests are paired. But where a vacancy costs less than the binding energy, most guests on these sites are paired in equilibrium, so the one with equilibrium vacancies counts from the pair, and equals the migration barrier. Clusters aren't allowed for. A guest that prefers another sort of site has to pay that difference too. A removed host atom goes to a reservoir at either of two limits. Each is where the host meets that pure element (hexagonal close-packed Ti; diamond) or, if that comes first, where the other element's vacancies cost nothing. Each method has its own limits, which are named as in r²SCAN. These are outer bounds, which ignore antisites, the host's other compounds and any that the guest would form. A relaxation volume is by how much the defect would swell a free crystal, and directions are on the conventional cell's three axes.", "known_errors": "Against measurements, the main method's activation energies with equilibrium vacancies, taken at a pure element's chemical potential or midway between the two and not at these records' narrower limits, were 51% off on average (2.25 eV, and at worst 101% too high, for Mo in MoSi₂) for 10 cases in TiC, ZrC, NbC, NiAl, MoSi₂, TiSi₂, CoSi₂ and TiN, and 9 were too high. That misses our mark for the values. The other functionals erred alike. The cell's size and the search's limits explain a part. The rest, which wasn't tested, is probably that real samples are off stoichiometry, and diffuse by clusters of defects or along boundaries. So diffusion in a real film may be many decades faster. The barrier wasn't checked apart from the other terms. In tests, a final mesh 1.6 times as dense moved 9 barriers by 0.01 eV on average (0.4% of their size, and 0.03 eV at most), and 21 vacancies' formation energies by 0.03 eV on average (1.4% of their size, and 0.13 eV at most). Cells of twice the size moved 14 barriers by 0.09 eV on average (3.0% of their size, and 0.39 eV at most), and 12 vacancies' formation energies by 0.07 eV on average (2.3% of their size, and 0.29 eV at most). VASP in our DFT code's place moved 7 barriers by 0.01 eV on average (0.3% of their size, and 0.02 eV at most), and 4 vacancies' formation energies by 0.01 eV on average (0.3% of their size, and 0.02 eV at most). The search can miss a lower path or form. Of 53 routes that a test searched again, twice as hard and with other potentials, 4 ended with a saddle or a resting form over 0.1 eV lower, and 2 with one that much higher, by up to 23% of the barrier. Binding energies are less sure in proportion. The denser mesh moved 7 of them by 0.03 eV on average (9% of their size, and 0.06 eV at most), and the larger cells moved 10 by 0.04 eV (10%, and 0.14 eV at most).", "doubts": ["Some of these results are doubtful; see the notes after them."], "host": {"name": "TiC", "structure": "rock salt", "space_group": "Fm-3m (225)", "r²SCAN lattice constants, Å": [4.328, 4.328, 4.328], "r²SCAN bulk modulus, GPa": 263, "supercell": "128 sites, at least 12.24 Å from their images", "formation energy, eV per atom": {"r²SCAN": -1.04, "PBEsol": -0.93, "RPBE": -0.88, "optB86b-vdW": -0.97}, "r²SCAN mean Bader charges, e": {"Ti": 1.79, "C": -1.79}, "r²SCAN chemical potentials, in eV from the pure elements'": {"Ti-rich (where C vacancies cost nothing)": {"Ti": -1.29, "C": -0.8}, "C-rich": {"Ti": -2.09, "C": 0.0}}}, "values": {"migration barrier, eV": {"r²SCAN": 4.76, "PBEsol": 4.96, "RPBE": 4.55, "optB86b-vdW": 4.69}, "vacancy's formation energy, eV": {"against pure Ti": {"r²SCAN": 6.41, "PBEsol": 5.8, "RPBE": 5.31, "optB86b-vdW": 6.28}, "Ti-rich (where C vacancies cost nothing)": {"r²SCAN": 5.12, "PBEsol": 4.61, "RPBE": 4.05, "optB86b-vdW": 5.2}, "C-rich": {"r²SCAN": 4.32, "PBEsol": 3.94, "RPBE": 3.55, "optB86b-vdW": 4.34}}, "activation energy with equilibrium vacancies, eV": {"Ti-rich (where C vacancies cost nothing)": {"r²SCAN": 7.14, "PBEsol": 6.83, "RPBE": 6.0, "optB86b-vdW": 7.18}, "C-rich": {"r²SCAN": 6.34, "PBEsol": 6.16, "RPBE": 5.5, "optB86b-vdW": 6.31}}, "the lone vacancy": "It rebuilds itself, which gains 3.09 eV in r²SCAN with the quicker settings. Empty or shared sites: Ti, C, C. An atom of C lies off the sites, 1.49 Å from an atom of C. An atom of C lies off the sites, 1.49 Å from an atom of C.", "binding energy of the lowest pair, eV": {"r²SCAN": 2.74, "PBEsol": 2.75, "RPBE": 2.6, "optB86b-vdW": 2.72}, "activation energy at a fixed concentration of vacancies, eV": {"r²SCAN": 2.01, "PBEsol": 2.21, "RPBE": 1.94, "optB86b-vdW": 1.97}, "the path's highest hop that moves the guest": {"in which": "an atom of C moves 2.05 Å", "its top over the lowest pair, eV": {"r²SCAN": 4.53, "PBEsol": 4.96, "RPBE": 4.46, "optB86b-vdW": 4.47}}, "directions": "That barrier is for travel in all three dimensions.", "agreement": "r²SCAN, PBEsol, RPBE and optB86b-vdW put the migration barrier from 4.55 to 4.96 eV, a spread of 9% of r²SCAN's value."}, "rates": {"about": "Each is log₁₀ of a rate in s⁻¹, as ν exp(−E/kT) with that functional's energy. ν is 18 THz, the frequency in a sine-shaped well of the limiting hop's r²SCAN height, length and mass. That leaves out the entropy and the number of equivalent hops, which can add two or more decades, and an error of 0.1 eV is 0.75 decades at 400 °C.", "one pair's passages over the highest saddle": {"100 °C": {"r²SCAN": -51.0, "PBEsol": -53.7, "RPBE": -48.2, "optB86b-vdW": -50.1}, "400 °C": {"r²SCAN": -22.3, "PBEsol": -23.9, "RPBE": -20.8, "optB86b-vdW": -21.9}, "800 °C": {"r²SCAN": -9.1, "PBEsol": -10.0, "RPBE": -8.1, "optB86b-vdW": -8.8}}}, "the lowest form, in r²SCAN": {"form": "The guest is on a site of Ti, 0.15 Å from its centre. Empty or shared sites: C (2.1 Å from the guest), C (2.1 Å from the guest), Ti (2.9 Å from the guest). An atom of C (3.4 Å from the guest) lies off the sites, 1.47 Å from an atom of C. An atom of C (3.4 Å from the guest) lies off the sites, 1.47 Å from an atom of C.", "guest's nearest atoms' distances, Å": {"C": [2.23, 2.23, 2.36, 2.36]}, "guest's Bader charge, e": 0.49, "guest's Bader volume, Å³": 17.4, "guest's moment, μB": 0.0, "relaxation volume, Å³": 3.8, "atoms around the guest (x y z from it, Å)": "C 2.23 -0.05 0.05; C -2.23 -0.05 0.05; C 0.00 -0.09 2.36; C 0.00 -2.36 0.09; Ti -2.28 -0.11 -2.04; Ti 2.28 2.04 0.11; Ti -2.27 2.07 0.12; Ti 2.27 -0.12 -2.07; Ti -2.14 -0.09 2.27; Ti 2.14 -2.27 0.09; Ti -2.15 -2.28 0.09; Ti 2.15 -0.09 2.28; Ti 0.00 -2.40 -2.04; Ti 0.00 2.04 2.40; Ti 0.00 -2.25 2.25; C -0.57 2.72 -1.99; C 0.57 1.99 -2.71; C 1.91 2.01 -2.11; C -1.91 2.11 -2.01"}, "the highest saddle, in r²SCAN": {"on a hop in which": "an atom of C moves 1.83 Å", "guest's nearest atoms' distances, Å": {"C": [2.28, 2.28, 2.29, 2.34, 2.34]}, "guest's Bader charge, e": 0.64, "guest's Bader volume, Å³": 15.8, "guest's moment, μB": 0.0, "relaxation volume, Å³": 9.8, "atoms around the guest (x y z from it, Å)": "C 0.55 -0.57 2.14; C -0.05 2.28 -0.01; C -0.05 -0.01 -2.29; C -2.34 -0.01 -0.01; C -0.10 -2.34 -0.06; Ti 1.98 -2.30 -0.04; Ti -0.07 2.15 -2.19; Ti -0.10 -2.18 -2.20; Ti -2.24 2.14 -0.01; Ti 2.05 -0.02 -2.34; Ti -0.05 2.29 2.11; Ti -2.24 -0.01 -2.17; Ti 2.09 2.35 -0.02; Ti -2.27 -2.18 -0.05; Ti -2.37 -0.03 2.10; Ti -0.24 -2.41 2.13; Ti 2.34 0.18 2.32; C 1.88 -1.93 2.09"}, "path": {"about": "Energies here are r²SCAN's with the quicker settings, over form A, which is the lowest with the final ones. These hops can be repeated without end, and each round advances the guest by 1.53 Å along [1 -1 0] on average.", "forms": {"A": {"energy, eV": 0.0, "form": "The guest is on a site of Ti, 0.15 Å from its centre. Empty or shared sites: C (2.1 Å from the guest), C (2.1 Å from the guest), Ti (2.9 Å from the guest). An atom of C (3.4 Å from the guest) lies off the sites, 1.47 Å from an atom of C. An atom of C (3.4 Å from the guest) lies off the sites, 1.47 Å from an atom of C."}, "B": {"energy, eV": 2.48, "form": "The guest is on a site of Ti, 0.17 Å from its centre. Empty or shared sites: C (2.0 Å from the guest), Ti (2.9 Å from the guest). An atom of C (3.4 Å from the guest) lies off the sites, 1.39 Å from an atom of C."}, "C": {"energy, eV": 2.38, "form": "The guest is on a site of Ti, 0.14 Å from its centre. Empty or shared sites: C (2.0 Å from the guest), C (2.1 Å from the guest), Ti (2.9 Å from the guest). An atom of C (3.4 Å from the guest) lies off the sites, 1.39 Å from an atom of C. An atom of C (3.8 Å from the guest) lies off the sites, 1.5 Å from an atom of C."}, "D": {"energy, eV": 3.57, "form": "The guest is on a site of Ti, 0.21 Å from its centre. Empty or shared sites: C (2.0 Å from the guest), C (2.1 Å from the guest), Ti (2.9 Å from the guest). An atom of C (3.3 Å from the guest) lies off the sites, 1.4 Å from an atom of C. An atom of C (5.0 Å from the guest) lies off the sites, 1.53 Å from an atom of C."}, "E": {"energy, eV": 3.59, "form": "The guest is on a site of Ti, 0.22 Å from its centre. Empty or shared sites: C (2.0 Å from the guest), C (2.1 Å from the guest), Ti (2.8 Å from the guest). An atom of C (3.3 Å from the guest) lies off the sites, 1.4 Å from an atom of C. An atom of C (5.0 Å from the guest) lies off the sites, 1.52 Å from an atom of C."}, "F": {"energy, eV": 3.7, "form": "The guest is on a site of Ti, 0.14 Å from its centre. Empty or shared sites: C (2.0 Å from the guest), C (2.1 Å from the guest), Ti (4.2 Å from the guest). An atom of C (3.4 Å from the guest) lies off the sites, 1.49 Å from an atom of C. An atom of C (4.9 Å from the guest) lies off the sites, 1.47 Å from an atom of C."}, "G": {"energy, eV": 2.02, "form": "The guest is on a site of Ti, 0.09 Å from its centre. Empty or shared sites: C (2.1 Å from the guest), Ti (4.2 Å from the guest). An atom of C (4.9 Å from the guest) lies off the sites, 1.48 Å from an atom of C."}, "H": {"energy, eV": 2.06, "form": "The guest lies off the sites, 1.1 Å from the nearest. Empty or shared sites: C (1.1 Å from the guest), Ti (1.1 Å from the guest), C (2.2 Å from the guest), Ti (2.2 Å from the guest). An atom of C (2.2 Å from the guest) lies off the sites, 1.42 Å from an atom of C. An atom of C (2.7 Å from the guest) lies off the sites, 1.34 Å from an atom of C."}}, "hops": [{"from": "A", "to": "B", "in which": "an atom of C moves 2.32 Å", "top, eV": 4.06}, {"from": "B", "to": "C", "in which": "an atom of C moves 1.8 Å", "top, eV": 4.32}, {"from": "C", "to": "D", "in which": "an atom of C moves 1.56 Å", "top, eV": 3.9}, {"from": "D", "to": "E", "in which": "an atom of C moves 1.49 Å", "top, eV": 3.99}, {"from": "E", "to": "F", "in which": "an atom of Ti moves 1.94 Å", "top, eV": 4.23}, {"from": "F", "to": "G", "in which": "an atom of C moves 1.83 Å", "top, eV": 4.73}, {"from": "G", "to": "F", "in which": "an atom of C moves 1.83 Å", "top, eV": 4.73}, {"from": "F", "to": "E", "in which": "an atom of Ti moves 1.94 Å", "top, eV": 4.23}, {"from": "E", "to": "D", "in which": "an atom of C moves 1.49 Å", "top, eV": 3.99}, {"from": "D", "to": "C", "in which": "an atom of C moves 1.56 Å", "top, eV": 3.9}, {"from": "C", "to": "B", "in which": "an atom of C moves 1.8 Å", "top, eV": 4.32}, {"from": "B", "to": "H", "in which": "an atom of C moves 2.05 Å", "top, eV": 4.54}, {"from": "H", "to": "H", "in which": "the guest moves 1.63 Å", "top, eV": 2.24}, {"from": "H", "to": "B", "in which": "an atom of C moves 2.05 Å", "top, eV": 4.54}, {"from": "B", "to": "A", "in which": "an atom of C moves 2.32 Å", "top, eV": 4.06}]}, "notes_on_the_results": {"doubts": ["The search stopped with hops still untried that might give a lower path."]}, "run_times": ["r²SCAN relaxation of the perfect supercell, in our DFT code (128 atoms): 61 s on 16 vCPUs (AMD EPYC).", "r²SCAN single points at the full cutoff, on the fine mesh with a search for lower electronic states, and on the coarse mesh, in our DFT code, 2 runs (127 to 128 atoms): 325 to 355 s each on 32 vCPUs (AMD EPYC).", "single points in PBEsol, RPBE, optB86b-vdW, in our DFT code, 2 runs (127 to 128 atoms): 92 to 114 s each on 8 vCPUs (AMD EPYC).", "relaxations of a reference crystal or molecule in each functional, in our DFT code, 8 runs (2 to 8 atoms): 4 to 20 s each on 8 vCPUs (AMD EPYC, AMD EPYC 9755, Intel Xeon 6975P-C).", "a search for forms and paths with the learned potential PET-OMat-S 1.0, which only proposes structures (127 atoms): 3,204 s on 8 vCPUs (Intel Xeon).", "a stretch of the search for the lowest path, which is many r²SCAN relaxations and elastic bands, in our DFT code, 2 runs (127 atoms): 1,223 to 1,342 s each on one H100.", "a search for forms and paths with the learned potential PET-MAD-S 1.6, which only proposes structures (127 atoms): 20,942 s on 8 vCPUs (AMD EPYC).", "r²SCAN single points at the full cutoff, on the fine mesh with a search for lower electronic states, and on the coarse mesh, in our DFT code, 5 runs (127 to 128 atoms): 27 to 29 s each on one H100.", "single points in PBEsol, RPBE, optB86b-vdW, in our DFT code, 2 runs (127 to 128 atoms): 10 to 22 s each on one H100.", "a search for single sites' forms with the learned potential PET-OMat-S 1.0, which only proposes structures, 2 runs (127 to 128 atoms): 68 to 456 s each on 4 vCPUs (AMD EPYC).", "r²SCAN relaxations of one site, in our DFT code, 2 runs (127 to 128 atoms): 66 to 619 s each on 8 vCPUs (AMD EPYC, AMD EPYC 9755)."]}